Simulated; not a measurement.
{"formula": "Sr2CePaO6", "space_group": "P2_1/c", "property": "magnetic ground state among collinear orders", "method": {"name": "r²SCAN", "program": "dft", "known_error": "On compounds of Ce, Yb and the actinides in our tests, it told rightly whether a magnet has a net moment or is an antiferromagnet in 29 of 41, and gave moments to 30 of 43 that have no magnetic order. Its competing phases and elements may have used any of our builds. Put on one zero, their energies agreed within 0.13 meV per atom in nine of ten, but about one magnetic run in fifty ended in another state."}, "notes": ["The moments are spins alone, and a site's is that within a sphere whose radius is about 0.4 of its atom's shortest bond.", "The values with spin–orbit coupling rest on a further run, with no atom moved and the spins started along c. All the others leave it out. A small change in Ce's spin doesn't show that the coupling matters little.", "Few compounds of Pa have been made, so a missing competing phase is likelier than usual.", "r²SCAN leaves the 4f electron of trivalent Ce at the Fermi level, which can make an insulator a metal. A partly filled 4f shell has several states in r²SCAN, and a calculation can end in one that is up to 0.1 eV per atom above the lowest.", "This is the lowest state found from nine collinear starts.", "Beside the open 4f shell of trivalent Ce, Eu or Yb, the gap in r²SCAN usually opens at the 4f levels, and was 4 to 8 times too narrow in our tests on five oxides.", "The moment on Ce is the spin alone, without the orbital moment, which opposes the spin and is usually larger."], "caution": "Some of these results are doubtful; see the notes after them.", "values": {"magnetic_order": "ferromagnetic", "kind_of_order_is_decided_in_this_method": false, "net_moment_μB_per_formula_unit": 1.0, "magnetisation_T": 0.071, "site_moments_μB": {"Ce": 0.93}, "with_spin_orbit": {"sizes_of_spin_moments_μB": {"Ce": 0.92}, "net_spin_moment_μB_per_formula_unit": 0.99}, "without_it_on_the_same_k_points": {"sizes_of_spin_moments_μB": {"Ce": 0.93}, "net_spin_moment_μB_per_formula_unit": 1.0}}, "structure": {"cell": {"a": 6.049, "b": 6.233, "c": 10.566, "beta": 124.81}, "sites": [["Sr", "4e", 0.2334, 0.048, 0.7474], ["Ce", "2a", 0, 0, 0], ["Pa", "2d", 0.5, 0, 0.5], ["O", "4e", 0.1526, 0.1881, 0.4436], ["O", "4e", 0.2456, 0.7126, 0.4326], ["O", "4e", 0.3772, 0.0529, 0.2625]], "relaxed_in": "r²SCAN", "starting_structure": "a calculated one from the Alexandria database"}, "ground_state": {"method": "r²SCAN", "program": "dft", "energy_above_hull_meV_per_atom": 0}, "notes_on_the_results": {"notes": ["The lowest orders that were compared lie within 1 meV per magnetic atom of each other, so in this method the crystal would order only below about 10 K, if at all, unless other pairs of spins couple more strongly.", "The magnetic order is undecided, since the lowest states are too close to rank with confidence. One of them has opposed spins and no net moment, and the values are for another."]}}